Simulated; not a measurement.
{"formula": "La2TiO5", "space_group": "Pnma", "property": "core-level shift in X-ray photoemission", "of": {"line": "La 3d", "reference": "fcc lanthanum, in space group 225"}, "method": {"name": "r²SCAN without spin–orbit coupling, with a core electron taken out of one atom in a supercell of 96 atoms, and the valence electrons relaxed (ΔSCF). Our own script subtracts the reference crystal's result", "program": "VASP 6.6.1, with our DFT code and pydefect 0.10.1 for a charged supercell's images", "known_error": "We have set no line of La against a measurement, and it may miss by more than other elements' did. In our tests on 16 lines of oxides with a gap, 11 shifts were 0.4 to 1.5 eV above the measured ones, by 1.1 on average, and the others, which were Ti's and those of the narrow-gap Bi₂O₂Se, were up to 0.8 below them."}, "notes": ["The hole leaves the supercell charged. The screening part includes a correction of +0.42 eV for its periodic images, with the electrons' permittivity of 4.1 to 4.4 that our DFT code gives in r²SCAN.", "Counted from the valence band's top, as the known error's measurements of such crystals are too, a shift tells as much of that top as of the atom's charge. Counted from the Fermi level, as most spectra are, the line would lie higher by up to that top's real distance from the conduction band. The top is r²SCAN's, whose error differs between kinds of state, so a small shift between two crystals with unlike tops may be the functional's.", "A real line of La is often split, since a hole can change the filling of the f shell or couple to it, and this gives only one energy for it. The shell needn't screen the hole here as it does in the reference, which can itself shift the line by 1 eV or more. In our tests, a second code's shift was 0.7 eV lower than VASP's for La in LaN, and 1.2 for Ce in CeO₂.", "The sites of La are numbered as the structure lists them, and a value without a site is the mean over its atoms.", "A positive shift is a higher binding energy than the reference's. The initial-state part is from the level's depth in the ground state, and the screening part is positive where the hole is screened less well than in the reference. Satellites, vibrations and surfaces are left out.", "The level's depth is from the crystal's own cell, and the screening part from two runs of the supercell with the same settings, with the hole and without. There the hole's atom is a species of its own, and the others may have softer PAW files.", "The reference was calculated at its structure as relaxed in r²SCAN.", "The remaining notes are on the crystal's structure and ground state.", "In a wide-gap oxide of Ti, V, Nb, Ta, Mo or W, the gap in r²SCAN is typically 0 to 15% below the measured edge of absorption, by our tests."], "structure": {"cell": {"a": 11.038, "b": 3.929, "c": 11.431}, "sites": [["La", "4c", 0.096, 0.25, 0.2157], ["La", "4c", 0.1364, 0.25, 0.5608], ["Ti", "4c", 0.1935, 0.25, 0.8722], ["O", "4c", 0.0385, 0.25, 0.8299], ["O", "4c", 0.2264, 0.25, 0.0337], ["O", "4c", 0.2618, 0.25, 0.3758], ["O", "4c", 0.2811, 0.25, 0.7298], ["O", "4c", 0.4915, 0.25, 0.102]], "relaxed_in": "r²SCAN", "starting_structure": "a measured one from the Crystallography Open Database"}, "values": {"binding_energy_shift_eV": 0.32, "initial_state_part_eV": -3.75, "screening_part_eV": 4.07, "binding_energy_shift_by_site_eV": {"La1": 0.42, "La2": 0.21}, "initial_state_part_by_site_eV": {"La1": -3.66, "La2": -3.84}, "screening_part_by_site_eV": {"La1": 4.09, "La2": 4.05}, "counted_from": "the valence band's top", "reference_counted_from": "the Fermi level"}, "ground_state": {"method": "r²SCAN", "program": "our DFT code", "energy_above_hull_meV_per_atom": 0, "magnetic_order": "none"}, "notes_on_the_results": {"notes": ["Only the shift is given, since we have no measured line of the reference to set a scale."]}, "run_times": {"this_property": ["Our DFT code, r²SCAN DFPT permittivity and Born charges with their ground state (32 atoms, 20 k-points, further k-points of its own for the field's response): 28 s on 16 vCPUs (AMD EPYC).", "pydefect, image-charge correction: 2 s on 4 vCPUs (Intel Xeon).", "Its runs, timed or not, include those on its reference."]}}